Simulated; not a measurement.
{"step": "MoOCl4* → MoOCl3* + Cl*", "covered_by": "CH3*, 8 in the cell, or 7.1 a nm²", "face": "Mo(110)", "about": "Part of a network of reactions for the thermal atomic layer deposition of Mo on itself. The slab was cut from the crystal at rev-vdW-DF2's lattice (a = 3.149 Å), and is 6.7 Å thick, with its lowest 50% of atoms held. In rev-vdW-DF2's tests of this slab with Cl, CO and an adatom, a finer k-mesh than the energies' moved an energy of adsorption by up to 0.03 eV (1.5%), a wider cell (where the site was the same) by 0.02 eV (0.8%), and more held layers by 0.02 eV (0.9%), where the percentages are of those energies' mean size. ", "method": "Plane-wave PAW DFT in our DFT code. rev-vdW-DF2 made the structures and vibrations, from starts that learned potentials proposed, and r²SCAN+rVV10, optB88-vdW and RPBE are single points on those structures. optB88-vdW is close kin to rev-vdW-DF2, so their agreement shows little. RPBE has no dispersion, so it binds large fragments too weakly, to the slab and to each other. A star marks what is adsorbed. Energies are electronic, with no zero-point energy unless they say so. PET-MAD ran with D3 dispersion. The slab is Mo64, with its lowest 32 atoms held, in a cell of 1.12 nm² by 25 Å, with a dipole correction. Its k-mesh is 2×2 shifted for structures and 3×3 for energies, which are extrapolated from a Gaussian smearing of 0.2 eV. Each energy had a search for lower electronic states. rev-vdW-DF2's also tested for a magnet, and the other methods have spin only where it found one. In a bond or a structure the slab's atoms are marked (s) and the layer's (l), and z is from the slab's highest atom under the layer alone. Atoms count as bonded within 1.22 times the sum of their covalent radii plus 0.1 Å, and hollows of different stacking aren't told apart. Wavenumbers are with the slab held still, so by the reduced mass the stretch of a bond to one of its atoms is too low, by up to about half where that atom is much the lighter. The layer is held still too, so the stretch of a heavy atom's bond to one of its light atoms can be several times too low. The layer's copies are spectators, and whatever the equation names is added to them. Every structure has that same count, which stay whole on the slab but are arranged anew, and its energy is taken against the layer alone, as its own search arranged it, which needn't be the lowest way. What is added can squeeze the spectators into the rest of a small cell, which can cost more than on a wide face at this coverage. Only a metal atom that is added, bare or in a complex, may bond to spectators, and not if one of its ligands is their like. Any other bond to one counts as another species, and so as another step. Whether such a layer would form, or last at a process's temperature, isn't tested here. Each reactant and product is at its lowest found, in a cell of its own with the whole layer. But MoOCl4* was sought by landing the free molecule, so a lower form may lie behind a barrier. A path may pass through such a form, and the values still count from the given one.", "the_layer_alone_in_rev-vdW-DF2": {"copies_by_their_bonds": {"C to 2 Mo; H to 1 Mo": 3, "C to 3 Mo": 3, "C to 2 Mo": 2}}, "search": "The learned potential PET-MAD began 18 scans and 40 guesses with the bonds half made, tried tops in 64 further arrangements of the spectators, and refined the lowest. DFT tried 3 of its lowest paths, and a lower one may exist. Moves between sites, of the spectators too, are taken to be faster than the step.", "known_errors": ["Against 15 barriers of small molecules on Ru, Rh, Ir and NiAl, derived from measurements (three are those of functionals that match molecular beams, one of them RPBE), the mean absolute error was 0.41 eV (46% of the mean size) in rev-vdW-DF2, 0.50 (55%) in r²SCAN+rVV10, 0.35 (39%) in optB88-vdW and 0.16 (18%) in RPBE. On average rev-vdW-DF2 put the 7 from the gas 0.56 eV (77%) too low, the 5 splittings on the surface 0.29 eV (31%) too low and the 3 recombinations 0.28 eV (22%) too high. In rev-vdW-DF2, 29 differences between them of over 0.2 eV (0.87 on average) were 58% off, and 86% had the right sign. So rev-vdW-DF2 missed our pass mark (0.2 eV and 25%, with differences under 50% off and 85% right in sign). RPBE met it. Trends between faces are barely tested. No measured case had a halogen, a precursor or a large ligand, or was on Mo or a silicide.", "In all 26 whole reactions that were checked against tabulated enthalpies (of metal halides, carbonyls and RuO₄), all four methods put the way from the gaseous precursor to the film too far uphill, by a mean 1.6 to 1.9 eV a molecule (47% to 57% of the mean size). Their spread doesn't show this error, and how it's shared among the steps is unknown.", "That check is of clean faces. Among spectators only two values were checked, water's binding among O on Ru and CO's barrier to burning among O on Rh (with 0.44 of a layer, against the measured 0.5), and the mean absolute error was 0.18 eV (20% of the mean size) in rev-vdW-DF2, 0.33 (37%) in r²SCAN+rVV10, 0.18 (21%) in optB88-vdW and 0.27 (30%) in RPBE. These are too few for a pass.", "A lower arrangement may exist. A fragment that is no step's reactant has seldom had such a start.", "Of 161 random states and tops on covered faces, a search twice as long from another seed found one lower by over 0.1 eV for 29 (18%), by 1.12 eV at most, and only a higher one for 25. It found one for 1 of the 2 that had none.", "In 14 random cases with no spin in the narrower cells, VASP's r²SCAN+rVV10 gave the saddles' heights over their two ends within 0.008 eV of this program's on average (1.0% of their mean size), and 0.04 eV at worst."], "outcome": "The top is a saddle that was converged on DFT's forces, with a negative curvature along its mode. DFT relaxations from its two sides gave the structures before and after it. Those could stop at 0.05 eV/Å, so either may be a shelf and no true minimum.", "top_above_the_reactants_eV": {"covered": {"rev-vdW-DF2": 0.8, "r²SCAN+rVV10": 0.77, "optB88-vdW": 0.87, "RPBE": 0.93, "range": "0.16 eV, 19% of their mean size (0.10 eV without RPBE)"}, "clean": {"rev-vdW-DF2": 0.0, "r²SCAN+rVV10": 0.0, "optB88-vdW": 0.0, "RPBE": 0.0}}, "top_above_the_free_molecule_eV": {"covered": {"rev-vdW-DF2": -2.24, "r²SCAN+rVV10": -2.9, "optB88-vdW": -2.11, "RPBE": 0.96, "range": "3.86 eV, 188% of their mean size (0.79 eV without RPBE)", "signs": "differ, but only by RPBE's"}, "clean": {"rev-vdW-DF2": -6.07, "r²SCAN+rVV10": -6.8, "optB88-vdW": -5.98, "RPBE": -3.89}}, "rise_of_the_top_from_the_clean_face_eV": {"rev-vdW-DF2": 3.83, "r²SCAN+rVV10": 3.9, "optB88-vdW": 3.88, "RPBE": 4.85, "range": "1.02 eV, 25% of their mean size (0.07 eV without RPBE)", "signs": "agree"}, "rates": {"about": "By transition-state theory, at kT/h over the highest in free energy of the top and the two sides, with no tunnelling, diffusion or count of equivalent paths. Where two fragments meet, a constant is per site, and is to be multiplied by both coverages. The adsorbate's atoms vibrate harmonically on a rigid slab, with imaginary modes and those under 50 cm⁻¹ raised to that, which understates the entropy of what is loosely bound. They leave out the layer's own vibrations and the entropy of its arrangements. The products apart have no energy here, so no rise to them is counted.", "°C": [200, 300, 400], "forward": {"rev-vdW-DF2_zero_point_change_to_the_top_eV": -0.01, "rev-vdW-DF2_prefactor_over_the_top_at_300_°C_per_s": "5.0e+12", "log10_rate_constant_per_s": {"rev-vdW-DF2": [4.3, 5.8, 6.8], "r²SCAN+rVV10": [4.6, 6.0, 7.0], "optB88-vdW": [3.5, 5.2, 6.3], "RPBE": [2.9, 4.6, 5.9], "range": [1.7, 1.4, 1.1], "range_without_RPBE": [1.1, 0.8, 0.7]}}, "from_the_gas": {"about": "Of an ideal gas that is trapped at every collision, and then either leaves or takes this step, on 15 sites a nm². It assumes a free way to where the path begins, which may be a ready hole in the layer, so the real chance may be orders of magnitude lower.", "collisions_per_site_and_s_at_10_Pa": [5100.0, 4600.0, 4300.0], "log10_chance_per_collision_if_the_way_in_is_free": {"rev-vdW-DF2": [0.0, 0.0, 0.0], "r²SCAN+rVV10": [0.0, 0.0, 0.0], "optB88-vdW": [0.0, 0.0, 0.0], "RPBE": [-16.9, -14.9, -13.5], "range": [16.9, 14.9, 13.5], "range_without_RPBE": [0.0, 0.0, 0.0]}}}, "in_rev-vdW-DF2": {"apart": {"MoOCl4*": "Mo to 3 Mo; Cl to 2 Mo; Cl to 1 Mo; O to 3 Mo", "MoOCl3*": "Mo to 3 Mo; Cl to 1 Mo; Cl to 2 Mo; O to 3 Mo; Mo to a spectator's C"}, "along_the_path": {"before": {"eV_against_the_top_on_the_structures_mesh": -0.42, "parting_Mo1–Cl2_Å": 2.45, "bonded": "Mo to 4 Mo; Cl to 2 Mo (×2); Cl to 1 Mo; O to 3 Mo"}, "top": {"eV_against_the_top_on_the_structures_mesh": 0.0, "parting_Mo1–Cl2_Å": 2.87, "bonded": "Mo to 4 Mo; Cl to 3 Mo; Cl to 1 Mo; O to 3 Mo"}, "after": {"eV_against_the_top_on_the_structures_mesh": -0.23, "parting_Mo1–Cl2_Å": 3.48, "bonded": "Mo to 4 Mo; Cl to 3 Mo; Cl to 1 Mo; O to 3 Mo"}}, "at_the_top": {"bonds_to_the_slab_Å": {"Mo1–Mo(s)": [2.59, 2.63, 2.84, 3.06], "Cl2–Mo(s)": [2.41, 2.54, 2.71], "Cl4–Mo(s)": [2.7], "O6–Mo(s)": [2.05, 2.05, 2.19]}, "own_bonds_Å": {"Mo1–Cl2": 2.87, "Mo1–Cl3": 2.44, "Mo1–Cl4": 2.43, "Mo1–Cl5": 2.41, "Mo1–O6": 2.12}, "bader_charge_e": -2.23, "bader_charges_e": {"Mo1": 1.13, "Cl2": -0.55, "Cl3": -0.56, "Cl4": -0.57, "Cl5": -0.58, "O6": -1.1}, "work_function_eV": {"the_layer_alone": 3.7, "with_it": 4.96}, "wavenumbers_cm-1": "73i 68 75 97 113 125 145 160 176 198 223 260 284 289 300 418 478 534", "to_the_nearest_spectators_Å": ["Cl4–H(l) 2.29", "Cl3–H(l) 2.30", "O6–H(l) 2.35"], "structure_Å": "Mo1 0.00 0.00 1.86; Cl2 2.22 1.82 1.80; Cl3 -2.09 -0.62 2.94; Cl4 -0.92 2.18 2.39; Cl5 1.15 -0.46 3.92; O6 0.42 -1.97 1.20; Mo(s) 1.94 -1.41 -0.05; Mo(s) 1.03 1.25 -0.22; Mo(s) -0.85 -1.25 -0.24; Mo(s) -1.56 1.35 -0.09; Mo(s) 2.91 3.85 0.14; Mo(s) 3.78 1.15 -0.09; Mo(s) 0.04 -3.89 0.21; H(l) -3.04 2.94 1.96; H(l) -3.69 -1.82 1.81; H(l) 0.99 -4.00 2.24"}}, "notes": ["On the clean face, the saddle's mode hardly changes the reacting Mo–Cl distance, so it's mainly another motion, such as a turn, a slide or an approach to the slab."], "doubts": ["The barrier to getting through the layer from the gas has no estimate here, and may be what limits this step.", "Some of these results are doubtful; see the notes after them."], "notes_on_the_results": {"doubts": ["In rev-vdW-DF2 2 of 4 starts of MoOCl4* on the clean face didn't stay as they were. The lowest of those became MoOCl2* + 2 Cl*, 1.17 eV below the given state, which may be short-lived.", "On PET-MAD 63 of 64 starts of MoOCl4* on the clean face broke up, so it may split as it lands. Its state is only the lowest that stayed whole.", "In rev-vdW-DF2 1 of 5 starts of MoOCl3* on the clean face didn't stay as they were. The lowest of those became MoOCl2* + Cl*, 0.23 eV below the given state, which may be short-lived.", "On PET-MAD 60 of 64 starts of MoOCl3* on the clean face broke up, so it may split as it lands. Its state is only the lowest that stayed whole."]}, "run_times": ["a search for a fragment's layers with the learned potential PET-MAD (128 atoms): 2,259 s on 16 vCPUs (AMD EPYC).", "anneals by molecular dynamics, and relaxations with a learned potential, and not DFT (96 atoms): 105 s on one shared H100.", "relaxations with a learned potential, and not DFT (96 atoms): 1 s on one shared H100.", "rev-vdW-DF2 relaxation of a slab in our DFT code, 5 runs (96 atoms): 73 to 272 s each on 16 vCPUs (AMD EPYC).", "rev-vdW-DF2 single point on a slab in our DFT code, with a search for lower electronic states, 3 runs (96 to 102 atoms): 22 to 655 s each on 16 vCPUs (AMD EPYC, Intel Xeon).", "a search for a fragment's poses with the learned potential PET-MAD (70 atoms): 375 s on 16 vCPUs (AMD EPYC).", "a search for a step's saddles with the learned potential PET-MAD, 2 runs (70 to 102 atoms): 539 to 1,673 s each on 16 vCPUs (AMD EPYC).", "a search for a fragment's poses among spectators with the learned potential PET-MAD (102 atoms): 872 s on 16 vCPUs (AMD EPYC).", "rev-vdW-DF2 search for a saddle and its ends in our DFT code, with the learned potential PET-MAD choosing the steps (102 atoms): 1,719 s on 16 vCPUs (AMD EPYC).", "r²SCAN+rVV10 single point on a slab in our DFT code, with a search for lower electronic states, 2 runs (96 to 102 atoms): 133 to 168 s each on 16 vCPUs (AMD EPYC).", "optB88-vdW single point on a slab in our DFT code, with a search for lower electronic states, 2 runs (96 to 102 atoms): 44 to 201 s each on 16 vCPUs (AMD EPYC, Intel Xeon).", "RPBE single point on a slab in our DFT code, with a search for lower electronic states, 2 runs (96 to 102 atoms): 36 to 102 s each on 16 vCPUs (AMD EPYC).", "rev-vdW-DF2 force constants of an adsorbate by finite differences in our DFT code (102 atoms): 959 s on 16 vCPUs (Intel Xeon)."]}